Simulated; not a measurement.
{"material": "Fm-3m TaC(100) on Cmcm BaPd(010)", "family": "joints between two conductors", "design": {"substrate": "BaPd", "film": "TaC", "fit": 1}, "method": "One abrupt interface between two stoichiometric slabs in vacuum, at 0 K, with the film strained to the substrate. Indices are on the axes of each space group's standard setting. Each crystal was relaxed beforehand in r²SCAN+rVV10 in VASP. The learned potential PET-MAD ranked its faces and endings, and with D3 chose the arrangement, and but for magnetic metals and some other magnets set the film's thinning and inner displacements and each slab's far face, which DFT holds as they are. r²SCAN+rVV10 in our DFT code (PAW, 480 eV, dipole correction) relaxed up to 6 Å on each side of the interface, and the same atoms of each slab alone, for up to three pairs of endings. The values are those of the pair with the highest work of separation less the cost of its two cuts, which is the potential's less what the bare slabs gain in DFT.", "check_against_measurements": {"summary": "The works were compared with published values for 30 pairs. The 6 pairs of solid elements, whose values rest on estimated surface energies, were 0.27 J/m² off (root mean square), but the 24 of a metal on a carbide, nitride or boride, mostly measured as liquid drops and then raised by 28% (the median by which the solid metals' calculated surface energies exceed their liquids' measured surface tensions), were 1.3 J/m² too high on average, and their differences hardly beat predicting none (1.15 against 1.26 J/m²). The work functions of 41 faces, nearly all of elements, were 0.31 eV off, and 0.11 eV too low on average. Works between other compounds, and the distance, are unchecked. About a fifth of the library was added after this comparison: most of its magnets, ordered alloys and semimetals, every crystal of over 24 atoms, and those with Pr, Nd or a noble gas.", "properties": {"work of separation": {"bar": "missed, with an error in a change of 1.18 J/m², against a bar of 0.45 and 1.44 for predicting no change", "least_change_taken_as_resolved": "1.45 J/m²"}, "contact potential": {"bar": "missed, with an error in a change of 0.41 eV, against a bar of 0.30 and 0.82 for predicting no change", "least_change_taken_as_resolved": "0.45 eV"}}}, "warnings": ["Nothing tests how far the two crystals would react in time, or whether this interface could be grown. Other faces, endings or oxygen contents can give very different values."], "substrate": {"formula": "BaPd", "space_group": "Cmcm", "lattice_lengths_A": [4.395, 11.812, 4.611], "face": "(010)", "cells_in_the_ending": 1, "outer_planes_before_relaxing": "Ba, Pd at 0.8 Å, Pd at 2.5 Å", "on_the_relaxed_bare_face": "each element's outermost atom lies at a depth of 0.0 Å for Ba and 1.0 Å for Pd", "bare_work_function_eV": 2.19}, "film": {"formula": "TaC", "space_group": "Fm-3m", "lattice_lengths_A": [4.455, 4.455, 4.455], "face": "(100)", "cells_in_the_ending": 1, "outer_planes_before_relaxing": "TaC, TaC at 2.2 Å", "on_the_relaxed_bare_face": "each element's outermost atom lies at a depth of 0.0 Å for C and 0.2 Å for Ta", "note": "The lattice lengths are the unstrained crystal's, and the bare levels the strained film's.", "bare_work_function_eV": 3.61}, "fit": "2 cells of TaC(100) on 1 of BaPd(010), with [010] along [100], in 20.3 Å² and 32 atoms; the film is strained by +3.5% and −1.4% in the plane and −0.1% along its normal", "values": {"work_of_separation_J_per_m2": 0.92, "shortest_distance_across_A": 3.03, "contact_potential_eV": 1.42}, "standard_errors": {}, "definitions": {"work_of_separation_J_per_m2": "The energy to part the interface into two relaxed slabs, with the film still strained.", "shortest_distance_across_A": "The shortest distance between an atom of the substrate and one of the film.", "contact_potential_eV": "The film's work function less the substrate's, on the bare faces that join."}, "search": ["the learned potential PET-MAD, with D3's dispersion, relaxed 32 placings, and has a work of separation of 1.05 J/m² for this one", "BaPd ends, before relaxing and in one cell of its face, in Ba, Pd at 0.8 Å, Pd at 2.5 Å", "TaC ends, before relaxing and in one cell of its face, in TaC, TaC at 2.2 Å"], "other_endings": [], "bonding": "shortest distance across 3.03 Å (C–Ba, the film's atom first); contacts within 1.17 times their covalent radii and 0.7 Å of both atoms' shortest: C–Ba 4.9 per nm² at 3.03 Å, Ta–Ba 9.9 per nm² at 3.62–3.66 Å", "structure": {"cell_A": [[4.395, 0.0, 0.0], [0.0, 4.611, 0.0], [0.0, 0.0, 38.4]], "symbols": "Ba Pd Pd Ba Ba Pd Pd Ba Ta C Ta C Ta C Ta C Ta C Ta C Ta C Ta C Ta C Ta C Ta C Ta C", "substrate_atoms": 8, "positions_from_the_learned_potential_A": [[2.2, 1.16, 7.52], [4.39, 3.47, 8.5], [0.0, 1.16, 10.0], [2.19, 3.46, 10.84], [0.01, 1.16, 13.39], [2.21, 3.47, 14.18], [2.18, 1.17, 15.63], [0.04, 3.52, 16.72], [0.48, 4.14, 30.67], [2.67, 4.13, 30.88], [0.47, 1.83, 28.54], [0.47, 4.13, 28.62], [0.48, 4.13, 26.37], [2.67, 4.13, 26.37], [0.48, 1.86, 24.14], [0.48, 4.16, 24.18], [0.47, 4.09, 21.98], [0.48, 1.8, 21.92], [0.49, 1.8, 19.88], [0.47, 4.13, 19.6], [2.67, 1.83, 30.67], [0.48, 1.83, 30.88], [2.67, 4.13, 28.54], [2.67, 1.83, 28.62], [2.67, 1.83, 26.37], [0.48, 1.83, 26.37], [2.68, 4.1, 24.14], [2.67, 1.81, 24.18], [2.68, 1.87, 21.99], [2.66, 4.16, 21.92], [2.66, 4.15, 19.88], [2.68, 1.83, 19.62]], "relaxed_positions_A": [[2.2, 1.16, 7.52], [4.39, 3.47, 8.5], [0.0, 1.16, 10.0], [2.19, 3.46, 10.84], [0.0, 1.17, 13.38], [2.2, 3.48, 14.19], [2.18, 1.17, 15.63], [0.03, 3.52, 16.74], [0.47, 4.12, 30.71], [2.67, 4.12, 30.92], [0.47, 1.81, 28.58], [0.47, 4.12, 28.65], [0.47, 4.12, 26.41], [2.67, 4.12, 26.41], [0.47, 1.81, 24.16], [0.47, 4.12, 24.21], [0.47, 4.1, 22.0], [0.48, 1.8, 21.95], [0.49, 1.79, 19.89], [0.47, 4.12, 19.67], [2.67, 1.82, 30.71], [0.47, 1.82, 30.92], [2.67, 4.12, 28.58], [2.67, 1.81, 28.65], [2.67, 1.81, 26.41], [0.47, 1.81, 26.41], [2.67, 4.12, 24.16], [2.67, 1.81, 24.21], [2.68, 1.83, 22.01], [2.67, 4.12, 21.95], [2.66, 4.14, 19.88], [2.68, 1.81, 19.67]], "largest_force_eV_per_A": 0.072}, "run_times": ["structure search with the learned potential PET-MAD and D3 (32 atoms): 106 s on 16 vCPUs (AMD EPYC).", "r²SCAN+rVV10 relaxation of a slab in our DFT code, 2 runs (24 to 32 atoms): 32 to 54 s each on 16 vCPUs (AMD EPYC).", "r²SCAN+rVV10 single point of a slab in our DFT code, 2 runs (24 to 32 atoms): 15 to 76 s each on 16 vCPUs (AMD EPYC).", "r²SCAN+rVV10 relaxation of a slab in our DFT code (8 atoms): 18 s on 16 vCPUs (AMD EPYC).", "r²SCAN+rVV10 single point of a slab in our DFT code (8 atoms): 23 s on 16 vCPUs (AMD EPYC)."]}